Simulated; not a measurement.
{"formula": "Rb2CeMnO4", "space_group": "P2/m", "property": "magnetic ordering temperature, exchange couplings and magnons", "method": {"name": "r²SCAN+U (U = 1 eV on Ce and 1.7 eV on Mn) fit to collinear orders' energies, with a classical Monte Carlo", "program": "The DFT code and UppASD 6.0.2", "known_error": "On oxides and fluorides with a U it was mostly too low, and came within a quarter of the measured ordering temperature for 7 of 9 in our first test but only 1 of 11 in a second, where it gave 0.1 to 2 times the measured one, and it was far too high for a ferromagnetic iodide."}, "notes": ["The couplings are from the energies of collinear orders, with the relaxed crystal held. 16 runs were made, in cells of up to 32 atoms. The k-meshes have 18 to 48 points.", "The Curie–Weiss temperature is much rougher than an ordering temperature, and can have the wrong sign where couplings compete.", "A coupling's neighbours are the number of such pairs that an atom of its first site has, on average.", "With the same couplings, quantum spins S would have mean-field and Curie–Weiss temperatures (S + 1)/S times as large as these classical ones.", "With a U the couplings and magnons may still be too strong. Classical spins order too low, which can hide that in the temperature.", "The remaining notes are on the crystal's structure and ground state.", "In our tests on oxides of divalent Mn or Ni, the gap in r²SCAN with a U was mostly too narrow, by up to 1.8 eV.", "r²SCAN+U can choose the wrong magnetic order, or give one to a crystal that really has none."], "caution": "Some of these results are doubtful; see the notes after them.", "structure": {"cell": {"a": 5.789, "b": 3.55, "c": 6.755, "beta": 106.96}, "sites": [["Rb", "1a", 0, 0, 0], ["Rb", "1e", 0.5, 0.5, 0], ["Ce", "1f", 0, 0.5, 0.5], ["Mn", "1g", 0.5, 0, 0.5], ["O", "2m", 0.2257, 0, 0.6789], ["O", "2n", 0.2653, 0.5, 0.3242]], "relaxed_in": "r²SCAN+U (U = 1 eV on Ce and 1.7 eV on Mn)", "starting_structure": "a calculated one from the Alexandria database"}, "values": {"neel_temperature_K": 3.7, "mean_field_temperature_K": 11, "curie_weiss_temperature_K": 5.9, "model_keeps_the_order": true, "magnon_bandwidth_meV": 2.1, "fastest_magnon_speed_km_per_s": 0.25, "mean_spins_with_what_they_induce_μB": {"Mn": 5.0}, "chief_couplings": [{"pair": "Mn–Mn", "distance_Å": 3.55, "neighbours": 2, "spins": "parallel", "J_meV": 1.14}, {"pair": "Mn–Mn", "distance_Å": 5.79, "neighbours": 2, "spins": "opposed", "J_meV": -0.09}, {"pair": "Mn–Mn", "distance_Å": 6.79, "neighbours": 4, "spins": "opposed", "J_meV": -0.11}, {"pair": "Mn–Mn", "distance_Å": 7.1, "neighbours": 2, "spins": "parallel", "J_meV": -0.07}]}, "ground_state": {"method": "r²SCAN+U", "program": "dft", "energy_above_hull_meV_per_atom": 57, "magnetic_order": "antiferromagnetic"}, "notes_on_the_results": {"notes": ["They are fitted to E = −Σ J e·e over pairs of unit vectors, so a positive J favours parallel spins. There are 5 couplings, out to 7.1 Å, which take in those of longer bonds. Of the couplings, 1 is too small to tell from none, and taken as none. The fit misses the energies by 0.03 meV per spin, where those energies span 2.7 meV per spin. So large a misfit could hide weak couplings that matter, so the results are rough.", "All of one atom's couplings add up to: Mn +2.75 meV. In such a sum each counts as positive where it favours this order. In the model, parallel spins lie 0.61 meV per spin above this order, with the structure held.", "In the model this order is stable against every small turn, so no spiral, canting or other order lies lower.", "In one direction its order has next to no stiffness, since its layers or chains are hardly coupled or since couplings cancel, and a lone layer or chain of such spins never quite orders. So the Monte Carlo's figure is only an estimate: the temperature at which the order spreads across the finite sample that was simulated, or across one of its layers. Whether and where the real crystal orders would depend on its anisotropy and on quantum fluctuations, which are left out.", "The magnons are from linear spin-wave theory without anisotropy. The long waves' speed in the slowest direction couldn't be settled."]}, "run_times": {"this_property": ["r²SCAN+U single point, 12 runs (16 atoms, spin-polarised): from 20 s to 38 s (both of those: 48 k-points) on 4 vCPUs, summing to 5.6 min.", "r²SCAN+U single point, 4 runs (32 atoms, spin-polarised): from 20 s to 26 s (both of those: 24 k-points) on 16 vCPUs (Intel Xeon), summing to 87 s.", "UppASD, classical Heisenberg Monte Carlo temperature scan with the model's ground state and spin waves (2 spins and 10 couplings per cell, supercells of some thousands of spins): 15 s on 16 vCPUs (Intel Xeon).", "Together these used 50 vCPU-minutes."]}}